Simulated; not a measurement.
{"formula": "Ag2CrCl6", "space_group": "P-1", "property": "magnetic ground state among collinear orders", "method": {"name": "r²SCAN+U+rVV10 (U = 1 eV on Cr)", "program": "dft", "known_error": "On oxides and halides with a U in our tests, it told rightly whether a magnet has a net moment or is an antiferromagnet in 158 of 184, missed measured ordered moments by 0.3 μB on average, and gave an order to 10 of 11 that really have none. Its competing phases and elements may have used any of our builds. Put on one zero, their energies agreed within 0.13 meV per atom in nine of ten, but about one magnetic run in fifty ended in another state."}, "notes": ["The moments are spins alone, and a site's is that within a sphere whose radius is about 0.4 of its atom's shortest bond.", "A label such as Cl1 counts that element's sites, in the structure's order."], "caution": "Some of these results are doubtful; see the notes after them.", "structure": {"cell": {"a": 6.349, "b": 6.376, "c": 6.72, "alpha": 117.79, "beta": 91.53, "gamma": 116.81}, "sites": [["Ag", "2i", 0.325, 0.6614, 0.9903], ["Cr", "1a", 0, 0, 0], ["Cl", "2i", 0.106, 0.8832, 0.2541], ["Cl", "2i", 0.2086, 0.8282, 0.7497], ["Cl", "2i", 0.3689, 0.4486, 0.2265]], "relaxed_in": "r²SCAN+U+rVV10 (U = 1 eV on Cr)", "starting_structure": "a calculated one, made by putting other elements into a structure from the Materials Project or the Crystallography Open Database and relaxing it with the learned potential PET-OMat"}, "values": {"magnetic_order": "antiferromagnetic", "kind_of_order_is_decided_in_this_method": false, "net_moment_μB_per_formula_unit": 0.0, "site_moments_μB": {"Ag": [0.21, -0.21], "Cr": [2.72, -2.72], "Cl1": [0.06, -0.06], "Cl2": [0.06, -0.06], "Cl3": [0.11, -0.11]}, "list_of_orders_from_another_structure_or_filling": [{"order": "parallel spins", "energy_meV_per_magnetic_atom": 0}, {"order": "spins opposed in none of the Cr–Cr pairs at 6.44 Å and all at 6.75 Å", "energy_meV_per_magnetic_atom": 21}, {"order": "the ground state's order (spins opposed in 2/3 of the Cr–Cr pairs at 6.44 Å and 1/3 at 6.75 Å)", "energy_meV_per_magnetic_atom": 21}, {"order": "spins opposed in 2/3 of the Cr–Cr pairs at 6.44 Å and 2/3 at 6.75 Å", "energy_meV_per_magnetic_atom": 28}]}, "ground_state": {"method": "r²SCAN+U+rVV10", "program": "dft", "energy_above_hull_meV_per_atom": 34}, "notes_on_the_results": {"notes": ["By their coarse meshes of k-points, the list's energies can be several meV off.", "The runs in the list of orders had another structure, spin state or filling of the orbitals than the ground state, so their energies don't measure the coupling of its spins.", "The crystal's relaxation began in space group R-3 with 9 atoms in the primitive cell, and didn't keep that symmetry.", "The magnetic order is undecided, since the lowest states are too close to rank with confidence. One of them has a net moment of 2.0 μB per formula unit, and the values are for another. Spins are opposed in all of the Cr–Cr pairs at 6.35 Å and in all at 6.38 Å. The spins form alternating (1 −1 0) layers, 5.2 Å apart. With its spins parallel, the net moment is 2.00 μB per formula unit, which counts the spin outside the spheres too.", "This is the lowest state found from 16 collinear starts. The list's distances and energies, per Cr, are from rougher runs with fewer k-points, on the structure to which parallel spins first relaxed. With the two compared states relaxed and with the full k-points, this state lies 3.7 meV per Cr below parallel spins. The list leaves out further states, from +35 up.", "This order ends lower than in the list, after a relaxation that strains the crystal by up to 4.2% and shifts atoms by up to 0.11 Å.", "Parallel spins gain 73 meV per Cr on leaving the crystal's symmetry, under which the electrons share a degenerate level's orbitals equally. That comes from filling some of those orbitals rather than others, together with the distortion, and mostly from the filling if the atoms hardly move. The comparison of the orders allows for it.", "The electrons with a U may settle in several states, and this is the lowest that a search found in this cell.", "The crystal comes out as a metal with its U, which suits insulators: a U favours moments, and an order of charges or orbitals that would open a gap can be missed."]}}